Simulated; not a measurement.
{"formula": "Mn5In3O12", "space_group": "P1", "property": "magnetic moments under pressure", "method": {"name": "r²SCAN+U (U = 1.7 eV on Mn), from cells of slightly less and more volume with the shape and atoms relaxed, at 0 K", "program": "dft", "known_error": "In our tests of r²SCAN on three strongly magnetic metals, the net moment's fall with pressure was within 12% of the measured one in two of them, but three times too small in YFe₂, and in 29 crystals whose d ln m/d ln V was 1 or more, another meta-GGA found no magnetic order in half, and typically differed by a factor of two in the rest."}, "notes": ["The remaining notes are on the crystal's structure and ground state.", "r²SCAN+U can choose the wrong magnetic order, or give one to a crystal that really has none."], "caution": "The crystal's structure or ground state is in some doubt; see the notes after the results.", "structure": {"cell": {"a": 5.119, "b": 5.329, "c": 7.789, "alpha": 89.85, "beta": 88.8, "gamma": 89.76}, "sites": [["Mn", "1a", 0, 0, 0], ["Mn", "1a", 0.0034, 0.9987, 0.5072], ["Mn", "1a", 0.0181, 0.4478, 0.7612], ["Mn", "1a", 0.4959, 0.4978, 0.002], ["Mn", "1a", 0.5006, 0.4983, 0.5096], ["In", "1a", 0.4789, 0.9399, 0.7485], ["In", "1a", 0.523, 0.0593, 0.2624], ["In", "1a", 0.9745, 0.5587, 0.2453], ["O", "1a", 0.1279, 0.9374, 0.2719], ["O", "1a", 0.191, 0.6937, 0.9457], ["O", "1a", 0.1979, 0.7024, 0.5841], ["O", "1a", 0.3075, 0.1931, 0.9316], ["O", "1a", 0.3135, 0.1906, 0.559], ["O", "1a", 0.37, 0.4393, 0.2381], ["O", "1a", 0.6246, 0.56, 0.7727], ["O", "1a", 0.6972, 0.7973, 0.0813], ["O", "1a", 0.7002, 0.7963, 0.443], ["O", "1a", 0.7984, 0.2962, 0.0689], ["O", "1a", 0.8032, 0.2951, 0.4262], ["O", "1a", 0.8746, 0.0626, 0.7372]], "relaxed_in": "r²SCAN+U (U = 1.7 eV on Mn)", "starting_structure": "a calculated one from the Alexandria database"}, "values": {"log_moment_slope_with_log_volume": 0.19, "hydrostatic_bulk_modulus_GPa": 165}, "ground_state": {"method": "r²SCAN+U", "program": "dft", "energy_above_hull_meV_per_atom": 58, "magnetic_order": "ferromagnetic", "kind_of_order_is_decided_in_this_method": false}, "notes_on_the_results": {"notes": ["With 2% less and more volume (steps of 0.02 in ln V), and the shape and atoms relaxed, in the same magnetic order, the pressure changes by +3.54 and −3.05 GPa, which is a bulk modulus of 165 GPa. Each 1% of volume changes a by 0.22%, b by 0.18% and c by 0.61%, and the angles too.", "The integral of the spin density's size, which is 1.06 μB per atom, changes by −0.38% when squeezed and by +0.38% when stretched, so d ln m/d ln V is 0.19. The net moment doesn't change.", "The remaining notes are on the crystal's structure and ground state.", "The magnetic order is undecided, since the lowest states are too close to rank with confidence.", "The crystal comes out as a metal with its U, which suits insulators: a U favours moments, and an order of charges or orbitals that would open a gap can be missed."]}, "run_times": {"this_property": ["r²SCAN+U relaxation in a fixed cell, 11 runs (20 atoms, 420 k-points, spin-polarised): from 1.9 min (3 steps) to 15 min (6 steps) on 16 vCPUs, summing to 71 min."]}}